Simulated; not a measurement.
{"material": "amorphous SiO₂/largely crystalline HfO₂ with an oxide layer of 50% P and 50% Zr", "family": "dipole layers between amorphous silica and largely crystalline hafnia", "design": {"dopant": "Zr", "codopant": "P", "share": 50}, "added_cations_1e14_per_cm2": {"P": 3.63, "Zr": 3.63}, "method": "Learned potentials made this structure. NEP89 quenched the two films, and PET-MAD relaxed them, and then, with every mass set to 25 u, melted the middle of the stack at 5000 K, held it at 3200 K for 4.5 ps, cooled it to 1400 K in 9 ps and then to 100 K, and relaxed it. r²SCAN at 500 eV (PAW, Γ point, dipole correction) then relaxed it for up to 12 steps, towards 0.12 eV/Å. Atoms tagged 0 stayed where the potentials put them, and those tagged 2 moved as one body. The undoped stacks' and crystalline oxides' values were calculated beforehand in the DFT code, with the same PAW files. A threshold shift is the vacuum step of a blank, which is the same stack with a layer of HfO₂, less this stack's. In trials with P alone, no chain of bonds joined the silica to the hafnia in 3 of 16 cells. The shift of such a cell is that of two separate faces with the oxide between them, and not of a bonded gate stack.", "check_against_measurements": "This method missed its check: for six elements, differences between mean shifts were 0.32 V off, where 0.25 was allowed and predicting no change gives 0.44. That supports a large change's direction, and not its size. The other quantities are unchecked. No measured shift was compared for P. No measured shift was compared for Zr.", "limits": "There is no silicon channel, gate metal or fixed charge, and the layer was put at the interface by hand. The potentials have no explicit long-range electrostatics. PET-MAD's energies favour large dipoles more than r²SCAN's do, so it probably exaggerates differences between layers. The slab's free faces can set its gap. The melt's height is fixed by an assumed volume for each oxide, which the added thickness mostly repeats.", "note": "This is one small glass. Its step scatters from glass to glass by 0.6 to 1.2 V, depending on the layer, so only the mean of many is a prediction. A state's shares are as the DFT code divides it among the atoms, and another division would give other shares.", "zero_of_the_shifts": "The blank only adds HfO₂ to HfO₂, which should shift nothing, yet its vacuum step lies 0.26 ± 0.05 V from that of the stack with no layer, for an unknown cause. So the zero of these shifts is unsure by about that much, and those from the blank were mostly more negative than the measured ones.", "threshold_shift_of_all_cells_V": {"mean": -0.347, "standard_error": 0.082, "cells": 127, "mean_from_the_stack_with_no_layer": -0.082}, "r2SCAN": {"vacuum_step_hafnia_less_silica_eV": -3.057, "slab_gap_eV": 1.03, "highest_filled_state_shares": {"O": 0.93, "Si": 0.07, "Hf": 0.0, "Zr": 0.0, "P": 0.0}, "lowest_empty_state_shares": {"O": 0.37, "Si": 0.0, "Hf": 0.42, "Zr": 0.22, "P": 0.0}, "threshold_shift_V": 1.228, "largest_force_left_eV_per_angstrom": 0.098, "dopants": {"P": {"effective_coordination_number": 3.96, "oxygen_bond_angstrom": 1.536, "share_of_its_oxygens_on_Si": 0.19, "share_of_its_oxygens_on_Hf": 0.56}, "Zr": {"effective_coordination_number": 4.99, "oxygen_bond_angstrom": 2.055, "share_of_its_oxygens_on_Si": 0.09, "share_of_its_oxygens_on_Hf": 0.68}}, "Si_O_Si_bridges": 43, "oxygens_on_one_Si": 10, "O_O_bonds": 0}, "structure_from_the_learned_potentials": {"cell_angstrom": [10.5, 10.5, 30.0], "elements": "O O Si O O Si O O O O Si Si O Si O O Si Si Si O Si O O O Si Si O O O O Si Si O O O O Si O O O O O Si O Si Si O Si O O O O Si O O O O O O O O Si O Si Si Si O O Si O O O O O Hf O O O O O O Hf Hf Hf Hf O Hf Hf O O O O O O O Hf O Hf O O O O O O Hf O Hf Hf O O Hf O Hf O O O O O Hf Hf Hf O O Hf O O O Hf O O O Hf Hf O O Hf O O O O Hf Hf O O O O O O O O O O Zr P O O O O O Zr P P O O O O P Zr O Zr", "tags": "10011100110111100111001010010100011010000001010000110001011001111111010121122121211112211111222221211221122211222122111111112222111221221211222211111111111111111111111111", "positions_angstrom": [[8.411, 3.971, 12.291], [4.109, 6.675, 7.532], [1.584, 4.051, 8.055], [6.547, 10.168, 12.387], [5.891, 5.693, 11.773], [10.154, 1.317, 13.42], [2.352, 7.379, 5.779], [8.678, 5.124, 7.672], [5.116, 3.505, 10.658], [8.888, 3.395, 9.795], [1.629, 8.667, 6.499], [6.059, 5.729, 13.378], [0.457, 7.74, 13.262], [1.243, 9.329, 9.47], [5.202, 0.191, 10.282], [1.655, 8.47, 8.126], [7.398, 9.168, 8.588], [0.351, 7.162, 11.712], [6.72, 0.254, 10.882], [2.841, 3.835, 11.882], [3.836, 0.393, 6.357], [2.869, 3.189, 7.587], [2.731, 6.561, 14.369], [0.127, 3.354, 7.891], [0.016, 8.997, 14.191], [7.943, 5.652, 6.308], [7.91, 9.407, 5.488], [0.598, 8.263, 10.594], [6.96, 10.434, 7.668], [2.775, 9.754, 10.01], [5.672, 6.67, 7.952], [6.789, 10.482, 6.047], [5.194, 10.15, 5.807], [0.303, 0.053, 9.207], [4.279, 1.728, 12.578], [5.534, 3.272, 6.713], [8.947, 5.369, 12.96], [0.074, 8.82, 6.011], [6.182, 8.06, 8.647], [6.534, 6.389, 6.62], [7.602, 4.289, 5.436], [2.514, 9.981, 6.105], [3.943, 3.288, 6.358], [3.184, 1.822, 10.192], [9.007, 8.393, 6.214], [3.868, 2.697, 11.355], [3.984, 0.674, 7.962], [2.973, 6.073, 6.526], [8.116, 2.613, 7.339], [3.692, 1.853, 5.603], [9.563, 1.728, 11.999], [1.611, 4.381, 9.642], [9.042, 3.619, 8.187], [3.614, 4.779, 5.704], [7.008, 1.477, 5.403], [3.746, 5.765, 10.333], [8.846, 6.849, 5.661], [10.115, 5.27, 14.093], [5.572, 4.348, 14.169], [8.65, 8.45, 7.812], [5.913, 5.393, 8.92], [3.753, 0.45, 9.542], [7.254, 1.777, 10.967], [8.54, 2.737, 11.222], [2.397, 5.029, 10.866], [5.224, 5.098, 10.388], [9.425, 6.369, 11.748], [1.516, 6.059, 11.691], [7.038, 2.917, 6.173], [7.679, 9.747, 10.06], [1.665, 5.462, 7.277], [4.445, 5.088, 16.273], [0.464, 6.006, 24.591], [1.551, 5.216, 19.172], [2.618, 4.055, 20.481], [8.104, 7.747, 22.582], [5.383, 0.751, 22.777], [8.662, 5.424, 18.508], [8.148, 2.495, 24.536], [1.714, 10.367, 18.43], [0.458, 2.506, 24.596], [1.632, 2.652, 15.564], [2.758, 7.72, 20.475], [3.068, 5.599, 17.667], [8.442, 8.307, 16.592], [0.456, 9.508, 24.597], [6.856, 4.246, 24.164], [0.863, 6.328, 15.284], [3.6, 5.962, 20.989], [1.286, 9.957, 20.889], [3.886, 8.241, 15.81], [6.707, 6.893, 19.3], [8.104, 4.244, 22.578], [8.148, 9.492, 24.542], [5.383, 4.251, 22.774], [1.606, 7.757, 24.168], [0.133, 0.754, 22.78], [10.436, 9.826, 19.325], [2.854, 7.762, 22.581], [1.574, 2.369, 20.32], [4.314, 10.121, 17.721], [8.104, 0.743, 22.584], [5.383, 7.754, 22.776], [7.055, 2.58, 20.825], [2.502, 9.626, 16.697], [0.131, 7.756, 22.781], [4.268, 2.502, 23.063], [6.854, 7.747, 24.167], [9.156, 8.238, 18.647], [6.671, 9.363, 20.222], [1.604, 0.756, 24.171], [8.153, 5.991, 24.537], [9.519, 2.501, 23.065], [6.029, 1.299, 18.875], [5.707, 2.5, 24.591], [2.899, 9.508, 24.541], [3.812, 4.027, 18.855], [0.98, 7.865, 19.614], [5.663, 3.082, 19.579], [8.185, 7.746, 20.526], [7.607, 0.702, 20.453], [5.407, 0.183, 15.011], [6.366, 4.596, 18.376], [5.37, 8.769, 18.799], [2.855, 4.254, 22.578], [2.904, 6.006, 24.532], [2.902, 2.509, 24.54], [9.521, 6.0, 23.065], [9.821, 6.801, 16.566], [9.204, 0.902, 19.397], [1.697, 6.993, 17.204], [9.517, 9.503, 23.068], [6.853, 0.746, 24.168], [3.894, 7.321, 18.714], [5.711, 6.0, 24.588], [4.271, 6.003, 23.059], [9.486, 6.335, 20.821], [0.133, 4.251, 22.78], [1.077, 8.747, 15.415], [9.178, 9.455, 20.993], [1.609, 4.254, 24.166], [4.267, 9.504, 23.066], [5.706, 9.499, 24.594], [2.854, 0.76, 22.584], [5.199, 6.957, 14.062], [1.605, 4.631, 16.292], [3.445, 3.265, 14.87], [7.114, 6.628, 16.909], [5.462, 2.782, 16.221], [9.583, 10.21, 16.868], [9.094, 1.132, 14.711], [10.389, 2.084, 16.624], [0.008, 6.441, 18.554], [7.228, 5.831, 18.21], [7.609, 5.977, 13.703], [3.988, 9.356, 20.543], [0.741, 2.4, 13.889], [4.141, 2.502, 20.89], [0.277, 10.329, 13.335], [4.817, 10.462, 13.206], [3.82, 7.621, 14.411], [4.738, 3.85, 15.404], [6.77, 9.344, 17.33], [9.009, 8.73, 14.737], [3.641, 8.754, 13.385], [7.872, 1.51, 16.777], [9.255, 1.123, 16.288], [5.943, 0.765, 16.792], [2.432, 0.835, 15.842], [2.614, 0.699, 20.339]]}, "structure_after_r2SCAN": {"cell_angstrom": [10.5, 10.5, 30.0], "elements": "O O Si O O Si O O O O Si Si O Si O O Si Si Si O Si O O O Si Si O O O O Si Si O O O O Si O O O O O Si O Si Si O Si O O O O Si O O O O O O O O Si O Si Si Si O O Si O O O O O Hf O O O O O O Hf Hf Hf Hf O Hf Hf O O O O O O O Hf O Hf O O O O O O Hf O Hf Hf O O Hf O Hf O O O O O Hf Hf Hf O O Hf O O O Hf O O O Hf Hf O O Hf O O O O Hf Hf O O O O O O O O O O Zr P O O O O O Zr P P O O O O P Zr O Zr", "tags": "10011100110111100111001010010100011010000001010000110001011001111111010121122121211112211111222221211221122211222122111111112222111221221211222211111111111111111111111111", "positions_angstrom": [[8.417, 3.976, 12.294], [4.109, 6.675, 7.532], [1.584, 4.051, 8.055], [6.66, 10.222, 12.378], [5.997, 5.795, 11.678], [10.331, 1.411, 13.127], [2.352, 7.379, 5.779], [8.678, 5.124, 7.672], [5.13, 3.563, 10.67], [8.832, 3.513, 9.778], [1.629, 8.667, 6.499], [6.165, 5.858, 13.268], [0.441, 7.78, 13.168], [1.245, 9.417, 9.419], [5.188, 0.206, 10.385], [1.655, 8.47, 8.126], [7.398, 9.168, 8.588], [0.356, 7.191, 11.593], [6.772, 0.289, 10.86], [2.845, 3.892, 11.855], [3.836, 0.393, 6.357], [2.869, 3.189, 7.587], [2.802, 6.665, 14.233], [0.127, 3.354, 7.891], [0.09, 9.167, 13.956], [7.943, 5.652, 6.308], [7.91, 9.407, 5.488], [0.582, 8.314, 10.527], [6.96, 10.434, 7.668], [2.811, 9.742, 10.013], [5.672, 6.67, 7.952], [6.789, 10.482, 6.047], [5.194, 10.15, 5.807], [0.395, 0.173, 9.188], [4.281, 1.827, 12.561], [5.534, 3.272, 6.713], [8.994, 5.39, 12.871], [0.074, 8.82, 6.011], [6.182, 8.06, 8.647], [6.534, 6.389, 6.62], [7.602, 4.289, 5.436], [2.514, 9.981, 6.105], [3.943, 3.288, 6.358], [3.208, 1.851, 10.171], [9.007, 8.393, 6.214], [3.865, 2.757, 11.319], [3.984, 0.674, 7.962], [2.973, 6.073, 6.526], [8.116, 2.613, 7.339], [3.692, 1.853, 5.603], [9.651, 1.798, 11.756], [1.632, 4.41, 9.633], [9.042, 3.619, 8.187], [3.614, 4.779, 5.704], [7.008, 1.477, 5.403], [3.772, 5.822, 10.353], [8.846, 6.849, 5.661], [10.18, 5.279, 13.981], [5.699, 4.463, 14.035], [8.65, 8.45, 7.812], [5.913, 5.393, 8.92], [3.744, 0.456, 9.539], [7.25, 1.827, 10.932], [8.529, 2.796, 11.16], [2.414, 5.081, 10.839], [5.241, 5.145, 10.375], [9.453, 6.362, 11.638], [1.533, 6.11, 11.665], [7.038, 2.917, 6.173], [7.697, 9.765, 10.046], [1.665, 5.462, 7.277], [4.523, 5.316, 16.051], [0.449, 6.321, 24.264], [1.588, 5.545, 18.94], [2.645, 4.338, 20.165], [8.089, 8.063, 22.255], [5.368, 1.067, 22.45], [8.689, 5.711, 18.248], [8.133, 2.811, 24.209], [1.764, 10.606, 18.135], [0.443, 2.822, 24.269], [1.666, 2.894, 15.281], [2.771, 8.003, 20.15], [3.095, 5.87, 17.368], [8.47, 8.537, 16.301], [0.442, 9.824, 24.27], [6.841, 4.562, 23.836], [0.881, 6.507, 15.039], [3.642, 6.266, 20.682], [1.232, 10.321, 20.576], [3.946, 8.365, 15.647], [6.715, 7.162, 18.981], [8.089, 4.56, 22.251], [8.133, 9.808, 24.215], [5.368, 4.567, 22.446], [1.591, 8.073, 23.841], [0.118, 1.069, 22.453], [10.434, 10.133, 18.986], [2.839, 8.078, 22.254], [1.589, 2.678, 19.967], [4.358, 10.396, 17.456], [8.089, 1.059, 22.257], [5.368, 8.07, 22.448], [7.057, 2.883, 20.469], [2.582, 9.881, 16.423], [0.116, 8.072, 22.454], [4.253, 2.818, 22.736], [6.839, 8.063, 23.84], [9.168, 8.507, 18.346], [6.679, 9.632, 19.953], [1.589, 1.072, 23.844], [8.138, 6.307, 24.21], [9.504, 2.816, 22.738], [6.101, 1.493, 18.579], [5.692, 2.815, 24.264], [2.884, 9.824, 24.214], [3.833, 4.314, 18.543], [0.984, 8.178, 19.327], [5.674, 3.304, 19.198], [8.19, 8.042, 20.202], [7.612, 0.997, 20.113], [5.306, 0.28, 14.799], [6.411, 4.85, 18.076], [5.396, 9.046, 18.52], [2.84, 4.57, 22.25], [2.89, 6.322, 24.205], [2.887, 2.825, 24.212], [9.506, 6.316, 22.738], [9.84, 7.041, 16.286], [9.218, 1.224, 19.092], [1.681, 7.224, 16.951], [9.502, 9.819, 22.741], [6.838, 1.062, 23.841], [3.897, 7.638, 18.426], [5.696, 6.316, 24.26], [4.256, 6.319, 22.732], [9.49, 6.634, 20.537], [0.118, 4.567, 22.452], [1.151, 8.994, 15.182], [9.178, 9.753, 20.661], [1.594, 4.57, 23.839], [4.252, 9.819, 22.739], [5.691, 9.815, 24.267], [2.839, 1.076, 22.257], [5.279, 7.076, 13.926], [1.672, 4.844, 16.09], [3.506, 3.495, 14.671], [7.154, 6.854, 16.596], [5.455, 2.98, 16.108], [9.658, 10.452, 16.642], [9.273, 1.249, 14.418], [10.42, 2.345, 16.334], [0.031, 6.719, 18.292], [7.259, 6.089, 17.911], [7.709, 6.096, 13.618], [3.972, 9.66, 20.28], [0.901, 2.513, 13.575], [4.162, 2.788, 20.564], [0.44, 10.42, 13.024], [4.825, 10.51, 12.935], [3.888, 7.725, 14.254], [4.791, 4.047, 15.233], [6.803, 9.556, 17.058], [9.062, 9.002, 14.48], [3.666, 8.812, 13.2], [7.917, 1.702, 16.372], [9.336, 1.335, 15.984], [5.983, 0.957, 16.47], [2.455, 1.105, 15.627], [2.604, 0.991, 20.017]]}, "run_times": ["melt and quench of 2 cells with the learned potential PET-MAD, 64 runs (170 atoms): 2,089 to 5,265 s each on 4 vCPUs (AMD EPYC, Intel Xeon).", "r²SCAN relaxation, 128 runs (170 atoms): 126 to 1,198 s each on 16 vCPUs (AMD EPYC, Intel Xeon).", "HSE06 single point, 4 runs (170 atoms): 763 to 935 s each on 16 vCPUs (Intel Xeon)."]}